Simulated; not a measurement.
{"formula": "Zr2PtGe2", "space_group": "C2/m", "property": "band gap", "method": {"name": "HSE06, without phonons or spin–orbit coupling", "program": "dft", "known_error": "In our tests HSE06 closed several narrow gaps, of up to 0.3 eV, and an optical one of 0.75 eV. A zero can also be false where the real crystal has a lower symmetry."}, "values": {"band_gap_eV": 0.0, "band_gap_with_spin_orbit_eV": null}, "structure": {"cell": {"a": 10.098, "b": 4.088, "c": 9.879, "beta": 117.17}, "sites": [["Zr", "4i", 0.0059, 0, 0.1801], ["Zr", "4i", 0.182, 0, 0.6036], ["Pt", "4i", 0.2848, 0, 0.1655], ["Ge", "4i", 0.3591, 0, 0.9452], ["Ge", "4i", 0.4592, 0, 0.6117]], "relaxed_in": "r²SCAN", "starting_structure": "a calculated one from the Alexandria database"}, "ground_state": {"method": "r²SCAN", "program": "dft", "energy_above_hull_meV_per_atom": 78, "band_gap_eV": 0.0, "band_gap_with_spin_orbit_eV": 0.0, "magnetic_order": "none"}, "notes_on_the_results": {"notes": ["HSE06 with spin–orbit coupling wasn't run, since so plain a metal would have no gap with it either."]}, "run_times": {"this_property": ["HSE06 single point with band energies (10 atoms, 100 k-points, bands at 8 k-points): 38 s on 16 vCPUs (Intel Xeon)."]}}